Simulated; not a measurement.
{"formula": "Ba4Cu3ScO9", "space_group": "Pm-3n", "property": "optical response and colour of a metal", "method": {"name": "r²SCAN", "program": "dft", "known_error": "In our tests on 21 metals, its reflectance near 633 nm missed the measured one by 4 percentage points in the median, but by 19 to 28 in copper, TiN and AuAl₂, and in an earlier test by 38 in VN."}, "notes": ["The spectrum is that of independent particles, without local fields or spin–orbit coupling. The free electrons' damping isn't calculated, but taken as 0.1 eV. The transitions between bands are smeared by 0.1 eV, and their lifetimes, which would smooth peaks and dips, are left out.", "A reflectance is a flat surface's at normal incidence, and the colour is that of its mirror reflection in daylight. They and ε are means over polarisations. The film is free-standing and has that mean ε, and the sunlight is AM1.5G. The sphere is far smaller than the wavelength, and a value for a range is a mean over photon energy. The dip is the lowest clear local minimum from 390 to 750 nm, and its place is only rough.", "Correlation, which makes the electrons of a narrow d band heavier, is left out, so the real plasma energies are probably lower.", "The lowest plasmon is taken as the first energy at which ε₁ rises through zero with an ε₂ under 2, or under 5 if that zero is sharp."], "caution": "The crystal's structure or ground state is in some doubt; see the notes after the results.", "structure": {"cell": {"a": 7.938}, "sites": [["Ba", "8e", 0.25, 0.25, 0.25], ["Cu", "6b", 0, 0.5, 0.5], ["Sc", "2a", 0, 0, 0], ["O", "6c", 0.25, 0, 0.5], ["O", "12f", 0.2665, 0, 0]], "relaxed_in": "r²SCAN", "starting_structure": "a guess, made by putting other elements into another crystal's structure, and relaxing or resizing it with learned potentials"}, "values": {"unscreened_plasma_energy_of_free_electrons_eV": 2.73, "lowest_plasmon_eV": null, "interband_onset_eV": null, "reflectance_percent": {"450 nm": 11, "550 nm": 8, "633 nm": 8, "650 nm": 8}, "permittivity_at_633_nm": {"ε1": 2.5, "ε2": 1.4}, "dip_in_reflectance": {"wavelength_nm": 730, "reflectance_percent": 7}, "interband_ε2": {"0.5 eV": 1.4, "0.75 eV": 0.51, "1 eV": 1.0, "1.25 eV": 1.8, "1.5 eV": 1.4, "2 eV": 1.2, "3 eV": 1.1, "5 eV": 1.9}, "colour_CIELAB": {"L*": 35, "a*": 2, "b*": -8, "C*": 9}, "sunlight_absorbed_by_an_opaque_piece_percent": 77, "daylight_through_a_10_nm_film_percent": 88, "absorption_of_a_small_sphere_in_water_um2_per_um3": {"400 to 700 nm": 6.1, "700 to 1350 nm": 19}, "mean_interband_ε2_from_800_to_2500_nm": 1.2}, "ground_state": {"method": "r²SCAN", "program": "dft", "energy_above_hull_meV_per_atom": 0, "magnetic_order": "none"}, "notes_on_the_results": {"notes": ["The mean ε₁ first rises through zero at 1.23 eV, but with an ε₂ of 2.1 that is too damped to count as a plasmon. With such a loss a zero counts only if its width is under a fifth of its energy, and this one's width is 0.81 eV. The mean ε has no plasmon up to 22 eV.", "Up to 8 eV, the mean ε₂ of the transitions between bands has 5 peaks, of which the lowest in energy and the most prominent are 1.8 at 1.3 eV, 3.6 at 4.4 eV, 4.4 at 5.6 eV and 4.6 at 7.4 eV. It is already over 1 at 0.3 eV, the lowest energy that is looked at, so no onset is given. But it falls under 1 higher up. Counting only energies below 5 eV, it stays there longest from 2.23 eV, and that stretch ends at 2.82 eV.", "Between 0.5 and 5 eV, a small sphere of it in water absorbs with its most prominent peak at 0.94 eV, where its cross-section for each volume is 59 μm² per μm³ and ε is −3.5 + 1.7i. The sphere's plasmon needs ε₁ near −3.5 and a small ε₂.", "The remaining notes are on the crystal's structure and ground state.", "By the formula's charges, there are holes on its Cu or its anions, which r²SCAN may spread too far. So the real crystal may have moments or a gap, as most other salts with such holes do in our calculations."]}, "run_times": {"this_property": ["r²SCAN single point with independent-particle optics (34 atoms, 128 k-points, 365 bands, k·p interpolation between the k-points): 2.9 min on 4 vCPUs (AMD EPYC)."]}}